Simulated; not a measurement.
{"formula": "K2NaAgF4", "space_group": "P2/m", "property": "spin–orbit splittings at the band edges", "method": {"name": "r²SCAN with spin–orbit coupling", "program": "dft", "known_error": "In our tests on 11 semiconductors with no atom heavier than tellurium, r²SCAN's split-off energies were typically 5% under the measured ones (in Carrier and Wei, arXiv:cond-mat/0403409), while its gaps are usually too narrow, and its spin splittings have had only one test against measurement (Sakano et al., arXiv:1205.3005)."}, "notes": ["The bands, and so the gap, were made self-consistent with spin–orbit coupling, with no atom moved.", "The crystal has an inversion, which with time reversal keeps every level twofold, so no band's spins are split.", "Coordinates of k are in the reciprocal axes of the conventional cell.", "The remaining notes are on the crystal's structure and ground state.", "r²SCAN puts Cu's and Ag's filled d levels too high, so such a compound's gap is typically 1 to 2 eV too narrow, and can close."], "structure": {"cell": {"a": 6.116, "b": 3.564, "c": 6.205, "beta": 109.18}, "sites": [["K", "1a", 0, 0, 0], ["K", "1f", 0, 0.5, 0.5], ["Na", "1e", 0.5, 0.5, 0], ["Ag", "1g", 0.5, 0, 0.5], ["F", "2m", 0.2786, 0, 0.768], ["F", "2n", 0.2735, 0.5, 0.2443]], "relaxed_in": "r²SCAN", "starting_structure": "a calculated one from the Alexandria database"}, "values": {"r²SCAN_gap_without_the_coupling_eV": 3.04, "r²SCAN_gap_with_the_coupling_eV": 2.99, "valence_top_at": "zone-boundary point k = (0, 0.5, 0.5)", "conduction_bottom_at": "Γ", "valence_spin_splitting_meV": 0, "valence_spin_splitting_coefficient_α_eV_Å": 0, "conduction_spin_splitting_meV": 0, "conduction_spin_splitting_coefficient_α_eV_Å": 0}, "ground_state": {"method": "r²SCAN", "program": "dft", "energy_above_hull_meV_per_atom": 41, "magnetic_order": "none"}, "notes_on_the_results": {"notes": ["Without the coupling, neither edge is a threefold level that lies clear of the other bands, so no split-off energy is given."]}, "run_times": {"this_property": ["r²SCAN+SOC single point with band energies (8 atoms, 80 k-points, with a search for the band edges over many further k-points): 11 s on 16 vCPUs (Intel Xeon)."]}}